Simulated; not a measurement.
{"series": "Exchange of hydroxide, oxide or water for L, with a charge of 0, to give Hf(IV) with 2 × L, at a net charge of +2", "what_changes": "the ligand L", "about": "These values are gathered from the members' own records, and the series may have further members that aren't given here. A pair of members is compared in the methods that have both. The methods disagree on it if two put it in opposite orders, each by more than any stated margin, and it's otherwise too close to tell if one is within that margin. Signs are counted likewise. A percentage is null where the mean size is within the margin. Agreement between methods doesn't show that they're right.", "quantities": [{"quantity": "log₁₀ K of exchange, with 12 outer waters", "methods_and_checks": ["Single points in def2-TZVPD and SMD water, with any CCSD(T) in a local approximation (DLPNO) and near its basis limit, on B3LYP-D4's structures and vibrations of the lowest forms that a learned potential proposed, at 25 °C. Any CCSD(T) has ωB97M-V's outer waters. All methods share their arrangements, which scatter by about 6 kJ/mol a solute, so small differences between members may be chance. We found too few measured constants of this sort to check it. As a rough guide, this is the check of our binding constants. Against 553 binding constants that were measured, or follow from measured constants, ωB97M-V's values with 12 outer waters were 2.5 powers of ten off on average (50% of their mean size), with a mean error of +1.8."], "members": [{"member": "acetate, as C₂H₄O₂", "note": "[Hf(C₂H₃O₂)(OH)(H₂O)₄]²⁺ + C₂H₄O₂ ⇌ [Hf(C₂H₃O₂)₂(H₂O)₄]²⁺ + H₂O.", "ωB97M-V": 4.4, "PBE0-D3(BJ)": 3.8, "r²SCAN-D4": 3.8, "CCSD(T)": 3.4}, {"member": "acetylacetonate, as C₅H₈O₂", "note": "[Hf(C₅H₇O₂)(OH)(H₂O)₄]²⁺ + C₅H₈O₂ ⇌ [Hf(C₅H₇O₂)₂(H₂O)₄]²⁺ + H₂O.", "ωB97M-V": 2.9, "PBE0-D3(BJ)": 2.8, "r²SCAN-D4": 4.9}, {"member": "fluoride, as HF", "note": "[HfF(OH)(H₂O)₅]²⁺ + HF ⇌ [HfF₂(H₂O)₆]²⁺.", "ωB97M-V": 4.8, "PBE0-D3(BJ)": 0.8, "r²SCAN-D4": 2.5, "CCSD(T)": 3.7}, {"member": "glycinate, as C₂H₅NO₂", "note": "[Hf(C₂H₅NO₂)(OH)₂(H₂O)₃]²⁺ + C₂H₅NO₂ ⇌ [Hf(C₂H₄NO₂)(C₂H₅NO₂)(OH)(H₂O)₃]²⁺ + H₂O.", "ωB97M-V": 0.4, "PBE0-D3(BJ)": 0.5, "r²SCAN-D4": -0.7}, {"member": "phosphate, as H₃PO₄", "note": "[Hf(HPO₄)(H₂O)₆]²⁺ + H₃PO₄ ⇌ [Hf(H₂PO₄)₂(H₂O)₆]²⁺.", "ωB97M-V": 1.3, "PBE0-D3(BJ)": -0.8, "r²SCAN-D4": -1.1}, {"member": "silicate, as H₄SiO₄", "note": "[Hf(H₃SiO₄)(OH)(H₂O)₅]²⁺ + H₄SiO₄ ⇌ [Hf(H₃SiO₄)₂(H₂O)₆]²⁺.", "ωB97M-V": 3.3, "PBE0-D3(BJ)": 0.4, "r²SCAN-D4": 0.7}], "agreement": {"margin": 0.5, "all methods": {"on_each_member's_sign": {"agree": 3, "disagree": 1, "too_close_to_tell": 2}, "on_each_pair's_order": {"agree": 7, "disagree": 3, "too_close_to_tell": 5}}, "PBE0-D3(BJ) against ωB97M-V": {"on_each_member's_sign": {"agree": 3, "disagree": 1, "too_close_to_tell": 2}, "on_each_pair's_order": {"agree": 8, "disagree": 2, "too_close_to_tell": 5}, "mean_difference": -1.6, "mean_absolute_difference_as_percent_of_the_mean_size": 57.3, "mean_absolute_difference_in_changes_between_members_as_percent_of_their_mean_size": 95.9}, "r²SCAN-D4 against ωB97M-V": {"on_each_member's_sign": {"agree": 4, "disagree": 1, "too_close_to_tell": 1}, "on_each_pair's_order": {"agree": 10, "disagree": 2, "too_close_to_tell": 3}, "mean_difference": -1.17, "mean_absolute_difference_as_percent_of_the_mean_size": 64.3, "mean_absolute_difference_in_changes_between_members_as_percent_of_their_mean_size": 93.4}, "CCSD(T) against ωB97M-V": {"on_each_member's_sign": {"agree": 2, "disagree": 0}, "on_each_pair's_order": {"agree": 0, "disagree": 0, "too_close_to_tell": 1}, "mean_difference": -1.05, "mean_absolute_difference_as_percent_of_the_mean_size": 22.8, "mean_absolute_difference_in_changes_between_members_as_percent_of_their_mean_size": null}}}, {"quantity": "log₁₀ K of exchange, with no outer waters", "methods_and_checks": ["Single points in def2-TZVPD and SMD water, with any CCSD(T) in a local approximation (DLPNO) and near its basis limit, on B3LYP-D4's structures and vibrations of the lowest forms that a learned potential proposed, at 25 °C. Each species' form was chosen by ωB97M-V, allowing for outer waters, and so needn't be its lowest without them, or in another method. We found too few measured constants of this sort to check it. As a rough guide, this is the check of our binding constants. Against 553 binding constants that were measured, or follow from measured constants, ωB97M-V's values with no outer waters were 9.3 powers of ten off on average (185% of their mean size), with a mean error of +9.3."], "members": [{"member": "acetate, as C₂H₄O₂", "note": "[Hf(C₂H₃O₂)(OH)(H₂O)₄]²⁺ + C₂H₄O₂ ⇌ [Hf(C₂H₃O₂)₂(H₂O)₄]²⁺ + H₂O.", "ωB97M-V": 1.9, "PBE0-D3(BJ)": 1.0, "r²SCAN-D4": 1.9, "LC-ωPBE-D3(BJ)": 1.5, "CCSD(T)": 1.0}, {"member": "acetylacetonate, as C₅H₈O₂", "note": "[Hf(C₅H₇O₂)(OH)(H₂O)₄]²⁺ + C₅H₈O₂ ⇌ [Hf(C₅H₇O₂)₂(H₂O)₄]²⁺ + H₂O.", "ωB97M-V": 5.5, "PBE0-D3(BJ)": 6.2, "r²SCAN-D4": 7.7, "LC-ωPBE-D3(BJ)": 3.7}, {"member": "fluoride, as HF", "note": "[HfF(OH)(H₂O)₅]²⁺ + HF ⇌ [HfF₂(H₂O)₆]²⁺.", "ωB97M-V": 8.8, "PBE0-D3(BJ)": 7.3, "r²SCAN-D4": 9.2, "LC-ωPBE-D3(BJ)": 8.0, "CCSD(T)": 7.6}, {"member": "glycinate, as C₂H₅NO₂", "note": "[Hf(C₂H₅NO₂)(OH)₂(H₂O)₃]²⁺ + C₂H₅NO₂ ⇌ [Hf(C₂H₄NO₂)(C₂H₅NO₂)(OH)(H₂O)₃]²⁺ + H₂O.", "ωB97M-V": 3.7, "PBE0-D3(BJ)": 4.6, "r²SCAN-D4": 2.9, "LC-ωPBE-D3(BJ)": 4.3}, {"member": "phosphate, as H₃PO₄", "note": "[Hf(HPO₄)(H₂O)₆]²⁺ + H₃PO₄ ⇌ [Hf(H₂PO₄)₂(H₂O)₆]²⁺.", "ωB97M-V": 6.8, "PBE0-D3(BJ)": 7.5, "r²SCAN-D4": 7.1, "LC-ωPBE-D3(BJ)": 7.3}, {"member": "silicate, as H₄SiO₄", "note": "[Hf(H₃SiO₄)(OH)(H₂O)₅]²⁺ + H₄SiO₄ ⇌ [Hf(H₃SiO₄)₂(H₂O)₆]²⁺.", "ωB97M-V": 1.1, "PBE0-D3(BJ)": 0.1, "r²SCAN-D4": 0.9, "LC-ωPBE-D3(BJ)": 0.6}], "agreement": {"margin": 0.5, "all methods": {"on_each_member's_sign": {"agree": 5, "disagree": 0, "too_close_to_tell": 1}, "on_each_pair's_order": {"agree": 12, "disagree": 2, "too_close_to_tell": 1}}, "PBE0-D3(BJ) against ωB97M-V": {"on_each_member's_sign": {"agree": 5, "disagree": 0, "too_close_to_tell": 1}, "on_each_pair's_order": {"agree": 14, "disagree": 0, "too_close_to_tell": 1}, "mean_difference": -0.183, "mean_absolute_difference_as_percent_of_the_mean_size": 20.5, "mean_absolute_difference_in_changes_between_members_as_percent_of_their_mean_size": 34.0}, "r²SCAN-D4 against ωB97M-V": {"on_each_member's_sign": {"agree": 6, "disagree": 0}, "on_each_pair's_order": {"agree": 14, "disagree": 1}, "mean_difference": 0.317, "mean_absolute_difference_as_percent_of_the_mean_size": 14.0, "mean_absolute_difference_in_changes_between_members_as_percent_of_their_mean_size": 31.1}, "LC-ωPBE-D3(BJ) against ωB97M-V": {"on_each_member's_sign": {"agree": 6, "disagree": 0}, "on_each_pair's_order": {"agree": 14, "disagree": 1}, "mean_difference": -0.4, "mean_absolute_difference_as_percent_of_the_mean_size": 16.5, "mean_absolute_difference_in_changes_between_members_as_percent_of_their_mean_size": 29.1}, "CCSD(T) against ωB97M-V": {"on_each_member's_sign": {"agree": 2, "disagree": 0}, "on_each_pair's_order": {"agree": 1, "disagree": 0}, "mean_difference": -1.05, "mean_absolute_difference_as_percent_of_the_mean_size": 19.6, "mean_absolute_difference_in_changes_between_members_as_percent_of_their_mean_size": 4.3}}}, {"quantity": "the product's shortest bond from the centre to that ligand, in Å", "methods_and_checks": ["B3LYP-D4 in C-PCM water, with no outer waters. Each species' form was chosen by ωB97M-V, allowing for outer waters, and so needn't be its lowest without them, or in another method."], "members": [{"member": "acetate, as C₂H₄O₂", "note": "In [Hf(C₂H₃O₂)₂(H₂O)₄]²⁺.", "B3LYP-D4": 2.209}, {"member": "acetylacetonate, as C₅H₈O₂", "note": "In [Hf(C₅H₇O₂)₂(H₂O)₄]²⁺.", "B3LYP-D4": 2.127}, {"member": "fluoride, as HF", "note": "In [HfF₂(H₂O)₆]²⁺.", "B3LYP-D4": 1.975}, {"member": "glycinate, as C₂H₅NO₂", "note": "In [Hf(C₂H₄NO₂)(C₂H₅NO₂)(OH)(H₂O)₃]²⁺.", "B3LYP-D4": 2.129}, {"member": "phosphate, as H₃PO₄", "note": "In [Hf(H₂PO₄)₂(H₂O)₆]²⁺.", "B3LYP-D4": 2.063}, {"member": "silicate, as H₄SiO₄", "note": "In [Hf(H₃SiO₄)₂(H₂O)₆]²⁺.", "B3LYP-D4": 2.017}]}]}